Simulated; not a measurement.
{"formula": "Th4GeAsTe2", "space_group": "P2/m", "property": "electric field gradients and quadrupole couplings", "method": {"name": "r²SCAN+rVV10", "program": "dft", "known_error": "In our tests on 74 crystals, 83 quadrupole couplings of various elements lay typically 10% from the measured ones, and within 25% four times in five, though small ones can be far off."}, "notes": ["The gradients are for atoms at rest. Vzz is the tensor's principal value of largest size. A coupling is the size of eQVzz/h, for the isotope's tabulated quadrupole moment Q (Stone, IAEA, INDC(NDS)-0833, 2021). A site's number counts its element's sites in the structure's order.", "Spin–orbit coupling is left out, which can move the gradients at and beside Th and Te. In our tests it moved some heavy elements' by next to nothing, and Bi's in Bi₂Se₃ by over half.", "We haven't compared a gradient at Th1 and Th2 with measurement, so the known error doesn't cover it."], "values": {"sites": {"Th1": {"Vzz_1e21_V_per_m2": -4.13, "asymmetry": 0.78, "isotope": "229Th", "quadrupole_coupling_size_MHz": 310, "highest_NQR_line_MHz": 85.2}, "Th2": {"Vzz_1e21_V_per_m2": 4.69, "asymmetry": 0.65, "isotope": "229Th", "quadrupole_coupling_size_MHz": 352, "highest_NQR_line_MHz": 98.8}, "Ge": {"Vzz_1e21_V_per_m2": 2.0, "asymmetry": 0.2, "isotope": "73Ge", "quadrupole_coupling_size_MHz": 9.49, "highest_NQR_line_MHz": 1.58}, "As": {"Vzz_1e21_V_per_m2": 1.77, "asymmetry": 0.34, "Vzz_axis": "at 55° to its shortest bond (to Th)", "isotope": "75As", "quadrupole_coupling_size_MHz": 13.3, "highest_NQR_line_MHz": 6.79}, "Te1": {"Vzz_1e21_V_per_m2": 1.03, "asymmetry": 0.23}, "Te2": {"Vzz_1e21_V_per_m2": 0.83, "asymmetry": 0.7}}}, "structure": {"cell": {"a": 7.478, "b": 4.323, "c": 7.72, "beta": 108.88}, "sites": [["Th", "2m", 0.2609, 0, 0.7843], ["Th", "2n", 0.2381, 0.5, 0.2153], ["Ge", "1a", 0, 0, 0], ["As", "1e", 0.5, 0.5, 0], ["Te", "1f", 0, 0.5, 0.5], ["Te", "1g", 0.5, 0, 0.5]], "relaxed_in": "r²SCAN+rVV10", "starting_structure": "a calculated one from the Alexandria database"}, "ground_state": {"method": "r²SCAN+rVV10", "program": "dft", "energy_above_hull_meV_per_atom": 0, "magnetic_order": "none"}, "notes_on_the_results": {"notes": ["By Löwdin's projections, As's p orbital along the axis of Vzz holds 1.26 electrons, and the two across it 1.24 each on average. These counts move charge from anions to cations, so they compare only between sites with like neighbours, and to about 0.03 electron. In our tests an imbalance of under 0.2 electron followed the gradient poorly.", "At Th1, Th2, Ge, Te1 and Te2, a coarser mesh of k-points may change the gradient by up to a quarter, or by 0.04 × 10²¹ V/m² where it is small."]}, "run_times": {"this_property": ["r²SCAN+rVV10 single point with electric field gradients, 2 runs (8 atoms): 35 s (864 k-points) and 50 s (1,760 k-points) on 16 vCPUs (Intel Xeon).", "r²SCAN+rVV10 single point (8 atoms, 384 k-points): 35 s on 16 vCPUs (Intel Xeon).", "Together these used 32 vCPU-minutes."]}}